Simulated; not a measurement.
{"formula": "FrFe2S3", "space_group": "Cmcm", "property": "band gap", "method": {"name": "HSE06, without phonons or spin–orbit coupling, but for the values that name the coupling", "program": "dft", "known_error": "In our tests on 44 magnetic insulators of 3d metals, HSE06 missed the measured gap, mostly an edge of absorption, by 0.7 eV on average, and was usually too wide."}, "notes": ["Whether the gap is direct is judged in the zone of the magnetic cell, which is twice as large as the crystal's primitive cell and folds its bands.", "HSE06 can open a false gap in a magnetic chalcogenide, pnictide or intermetallic compound of V, Cr, Fe, Co or Ni that is really a metal, or make a real gap far too wide: in one of our tests three times the measured one.", "That is with the moments along c, and is only an estimate, since a magnet's band edges may be other states in the two methods.", "The remaining notes are on the crystal's structure and ground state.", "Nearly all the compounds of Fr from which the hull is built are copies of like elements' compounds, so a missing competing phase is likelier than usual.", "r²SCAN+rVV10 can choose the wrong magnetic order, or give one to a crystal that really has none."], "structure": {"cell": {"a": 9.602, "b": 11.645, "c": 5.515}, "sites": [["Fr", "4c", 0, 0.1645, 0.25], ["Fe", "8e", 0.3617, 0, 0], ["S", "4c", 0, 0.6122, 0.25], ["S", "8g", 0.2373, 0.8934, 0.25]], "relaxed_in": "r²SCAN+rVV10", "starting_structure": "a guess, made by putting other elements into another crystal's structure, with its cell estimated from like compounds, by learned potentials and a fit to DFT's volumes"}, "values": {"band_gap_eV": 2.48, "gap_type": "direct", "least_direct_gap_eV": 2.48, "band_gap_with_spin_orbit_eV": 2.47}, "ground_state": {"method": "r²SCAN+rVV10", "program": "dft", "energy_above_hull_meV_per_atom": 0, "band_gap_eV": 1.38, "band_gap_with_spin_orbit_eV": 1.38, "magnetic_order": "antiferromagnetic"}, "notes_on_the_results": {"notes": ["The gap with spin–orbit coupling is HSE06's, less the 0.01 eV that the coupling takes from the gap in r²SCAN+rVV10 on this structure."]}, "run_times": {"this_property": ["HSE06 single point with band energies (24 atoms, 9 k-points, bands at 3 k-points, spin-polarised): 60 s on 32 vCPUs (Intel Xeon)."]}}